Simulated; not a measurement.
{"formula": "La2Rh7", "space_group": "P6_3/mmc", "property": "relaxed structure and formation energy", "method": {"name": "r²SCAN", "program": "dft", "known_error": "On alloys and other crystals with few anions or none in our tests, it missed measured formation enthalpies by 0.05 eV per atom and volumes by 1.5% on average. Its competing phases and elements may have used any of our builds. Put on one zero, their energies agreed within 0.13 meV per atom in nine of ten, but about one magnetic run in fifty ended in another state."}, "notes": ["A learned potential took the relaxation's first steps, and DFT finished it. No distortion of lower symmetry was looked for, except any that an order of spins or orbitals brings, so the crystal may be unstable against one.", "The hull is built from a list of measured and predicted phases of these elements, in the same method. Most of those were relaxed by a learned potential and then loosely by DFT, which in a few left the potential's cell as it was.", "In our tests the cohesive energies of 22 transition metals missed by 0.4 eV per atom on average, and a compound carries its elements' errors in proportion.", "The states at the Fermi level are averaged over about 0.1 eV.", "A label such as La1 counts that element's sites, in the structure's order.", "The formation energy is relative to double hcp La and fcc Rh."], "values": {"formation_energy_eV_per_atom": -0.482, "energy_above_hull_meV_per_atom": 9, "cohesive_energy_eV_per_atom": 5.59, "band_gap_eV": 0.0, "states_at_fermi_level_per_eV_per_atom": 0.96, "unenhanced_sommerfeld_coefficient_mJ_per_K2_per_mol_of_atoms": 2.26, "density_g_per_cm3": 10.34, "volume_Å3_per_atom": 17.81, "magnetic_order": "none", "dimensions_of_bonding": 3, "is_polar": false, "nearest_neighbours_Å": {"Rh–Rh": 2.62, "La–Rh": 3.04}, "neighbours": {"La1": "12 Rh (6 at 3.04, 3 at 3.16 and 3 at 3.43 Å) and 4 La (3 at 3.44 and 1 at 3.81 Å)", "La2": "18 Rh (6 at 3.07, 6 at 3.32 and 6 at 3.52 Å) and 2 La at 3.81 and 3.98 Å", "Rh1": "6 Rh at 2.74 Å and 6 La at 3.16 Å [icosahedron]", "Rh2 and Rh3": "9 Rh (6 at 2.62 to 2.67 and 3 at 3.06 Å) and 3 La at 3.07 Å", "Rh4": "8 Rh (4 at 2.65, 2 at 2.66 and 2 at 2.67 Å) and 4 La at 3.32 Å [icosahedron]", "Rh5": "7 Rh at 2.62 to 2.74 Å and 5 La (2 at 3.04, 1 at 3.43 and 2 at 3.52 Å) [icosahedron]"}, "lowest_mixture_of_other_formulas": [{"formula": "LaRh3", "space_group": "P6_3/mmc", "share_of_atoms": 0.889, "formation_energy_eV_per_atom": -0.553, "structure_is_from": "the Materials Project"}, {"formula": "Rh", "share_of_atoms": 0.111}], "energy_above_that_mixture_meV_per_atom": 9}, "measured": ["Measured at an unlisted temperature: a = 5.296 Å and c = 26.130 Å (Transactions of the Metallurgical Society of AIME 245, 1561, 1969; COD 1539388). The relaxed volume is 1.0% larger. Only the cell is compared, since that entry's coordinates are uncertain.", "Measured: volume 17.63 Å³/atom (diffraction)."], "structure": {"cell": {"a": 5.301, "c": 26.343}, "sites": [["La", "4f", "1/3", "2/3", 0.0299], ["La", "4f", "1/3", "2/3", 0.1744], ["Rh", "2a", 0, 0, 0], ["Rh", "4e", 0, 0, 0.1676], ["Rh", "4f", "1/3", "2/3", 0.6671], ["Rh", "6h", 0.8336, 0.6672, 0.25], ["Rh", "12k", 0.1666, 0.3332, 0.5864]], "relaxed_in": "r²SCAN", "before_relaxation": {"source": "a calculated one from the Materials Project", "space_group": "P6_3/mmc", "cell": {"a": 5.305, "c": 26.372}, "sites": [["La", "4f", "1/3", "2/3", 0.0299], ["La", "4f", "1/3", "2/3", 0.1743], ["Rh", "2a", 0, 0, 0], ["Rh", "4e", 0, 0, 0.1676], ["Rh", "4f", "1/3", "2/3", 0.667], ["Rh", "6h", 0.8335, 0.667, 0.25], ["Rh", "12k", 0.1665, 0.333, 0.5864]]}}, "notes_on_the_results": {"notes": ["Another structure of this formula, one from the Materials Project in space group R-3m, lies 1 meV per atom above the crystal, which counts as a tie, and has nearly the same volume.", "The relaxed crystal is itself among the listed phases, one from the Materials Project, and the Materials Project or the COD lists a sample in its space group.", "No lower state came from starting with parallel or opposed spins."]}, "run_times": {"relaxation_and_ground_state": ["The learned potential PET-MAD, first guess at the structure, which DFT may not use (36 atoms): 16 s on 4 vCPUs (Intel Xeon).", "r²SCAN single point (36 atoms, 25 k-points, spin-polarised): 39 s on 4 vCPUs (AMD EPYC).", "r²SCAN single point, 24 runs: from 13 s (36 atoms, 98 k-points, light settings) to 6.1 min (72 atoms, 49 k-points, spin-polarised, light settings) on 16 vCPUs, summing to 23 min.", "r²SCAN relaxation (36 atoms, 98 k-points, 5 steps): 30 s on 16 vCPUs (AMD EPYC).", "r²SCAN single point with band energies (36 atoms, 128 k-points, bands at 62 k-points): 55 s on 16 vCPUs (AMD EPYC).", "Together these used 6.4 vCPU-hours."]}}